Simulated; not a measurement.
{"formula": "Si", "space_group": "Fd-3m", "property": "point defect", "of": {"defect": "B on Si's site"}, "method": {"name": "DD-RSH-CAM supercell at one k-point, with the atoms relaxed from where r²SCAN left them after a search in PBEsol, and corrected for its size, with r²SCAN's changes of energy in a larger supercell of 128 atoms", "program": "VASP 6.6.1, with our DFT code for the band gap and the permittivities, and pydefect 0.10.1 for the correction", "known_error": "Four deep acceptors' levels were 0.4 to 1.2 eV deeper than measured; those tests had no larger supercell and no relaxation in the hybrid. This method failed a later check on impurities in Si. It missed 2 of 9 measured levels, and we allowed at most a fifth. With each missed one put at a band edge, it was off by 11% of the gap on average, and a guess of mid-gap by 25%. That leaves out 24 more, which it hadn't settled or hadn't been run for."}, "notes": ["Charges from +1 to −1 were calculated, in a supercell of 54 atoms whose images lie 11.5 Å apart. There, at one mean-value k-point, away from Γ, VASP relaxed seven defect structures with PBEsol, and then, with r²SCAN, the best at each charge that the defect held. A relaxation stops, often at its first step in the second functional, once it is predicted to gain under 4 meV more in the first or 8 meV in the second, and that gain is counted. One that runs out of steps may have up to 50 meV left. The size correction (after Kumagai and Oba) uses a static permittivity of 11.7.", "Only the nearest neighbours are listed, so longer bonds may be left out.", "A shallow level's depth isn't the hybrid's own, since the model takes its mass and permittivity from the study in r²SCAN."], "caution": "Some of these results are doubtful; see the notes after them.", "values": {"host_band_gap_eV": 1.08, "stable_charges": [0, -1], "transition_levels": [{"charges": "0/-1", "above_valence_band_eV": 0.05, "below_conduction_band_eV": 1.03, "kind": "shallow acceptor"}]}, "measured": ["Measured on Si (Fd-3m): defect level above the valence band 0.045 eV (for B, acceptor, -/0).", "Measured on Si (Fd-3m): defect level above the valence band 0.046 eV (for B, acceptor, optical ionization energy, photoconductivity and absorption).", "Measured on Si (Fd-3m): defect level above the valence band 0.045 eV (for B, shallow acceptor).", "Measured on Si (Fd-3m): defect level above the valence band 44.5 meV, or 0.0445 eV (for B, acceptor, ionization energy).", "Measured on Si (diamond, Fd-3m): defect level above the valence band 0.045 eV (for B, acceptor)."], "structure": {"origin_choice": 2, "cell": {"a": 5.444}, "sites": [["Si", "8a", 0.125, 0.125, 0.125]], "relaxed_in": "r²SCAN", "starting_structure": "a measured one from the Crystallography Open Database"}, "ground_state": {"method": "r²SCAN", "program": "our DFT code", "energy_above_hull_meV_per_atom": 0, "magnetic_order": "none"}, "notes_on_the_results": {"notes": ["VASP then relaxed the perfect cell and two of the defect's structures in DD-RSH-CAM, on the same lattice. The perfect cell's atoms hardly moved. The valence-band top is the perfect cell's highest level, moved by r²SCAN's step from its k-point to the true top, and the gap of 1.1 eV is DD-RSH-CAM's by our DFT code. DD-RSH-CAM's share of exact exchange falls from 100% at short range to 8% at long range, which is the inverse of the crystal's electronic permittivity, and is half way between at 0.4 Å.", "With r²SCAN, VASP also relaxed the states that are stable or nearly so in a larger supercell, of 128 atoms whose images lie 15.4 Å apart, and corrected them likewise. That changed their energies by −0.08 eV at −1. DD-RSH-CAM wasn't run in that cell, and its energies at those charges are given the same changes.", "As the Fermi level rises through the gap, the defect's charge goes from 0 to −1. (0/−1) is shallow: no deeper state of its hole was found, and a hydrogen-like model with a calculated band mass of 0.52 free-electron masses binds it by roughly 0.052 eV. No positive state was found to be stable in the gap.", "Counting from the valence-band top, the study from r²SCAN's energies, in HSE06's gap of 1.1 eV, has (0/−1) shallow, about 0.052 eV from the valence-band top by a hydrogen-like model.", "At a charge of −1, it has 4 Si at 2.10 Å, where Si had 4 Si at 2.36 Å.", "In DD-RSH-CAM some of the charge is in a band at a charge of 0, so that state is left out.", "The defect's own relaxation in DD-RSH-CAM gained 0.00 eV at −1.", "These further numbers aren't settled. A state at a charge of 0 isn't counted, since some of the charge is in a band. If it is counted, then by DD-RSH-CAM's own states, at 0 and −1, (0/−1) lies 0.16 eV above the valence-band top. The energy of so spread a hole depends on the cell. At its one k-point, the perfect crystal's highest filled level lies 0.16 eV below the valence-band top, and the hole gains up to 0.16 eV by exchange with itself.", "The remaining notes are on the crystal's structure and ground state.", "At its size, the gap in r²SCAN is typically 20 to 40% too narrow, by our tests, and can be under half the real one."]}, "run_times": {"this_property": ["Our DFT code, r²SCAN DFPT permittivity and Born charges with their ground state (2 atoms, 7×7×7 k-mesh, 12×12×12 k-mesh for the density and further k-points of its own for the field's response): 10 s on 4 vCPUs (Intel Xeon).", "Our DFT code, RPA@r²SCAN dielectric matrix at one q-point with its ground state (2 atoms, 2×2×2 k-mesh, 362 empty bands, 150 eV screening cutoff): 2 s on 4 vCPUs (Intel Xeon).", "Our DFT code, DD-RSH-CAM single point (2 atoms, 7×7×7 k-mesh): 3 s on 16 vCPUs (Intel Xeon).", "Our DFT code, DD-RSH-CAM's screened stand-in single point with band energies (2 atoms, 7×7×7 k-mesh, bands at 3 k-points): 5 s on 16 vCPUs (Intel Xeon).", "Our DFT code, r²SCAN single point (2 atoms, 6×6×6 k-mesh): 5 s on 4 vCPUs (Intel Xeon).", "Our DFT code, HSE06 single point with band energies (2 atoms, 7×7×7 k-mesh, bands at 3 k-points): 4 s on 16 vCPUs (Intel Xeon).", "Our DFT code, r²SCAN single point with band energies (2 atoms, 432 k-points, bands at 4 k-points): 5 s on 4 vCPUs (Intel Xeon).", "Our DFT code, r²SCAN DFPT Γ-point phonons, permittivity and Born charges with their ground state (2 atoms, 7×7×7 k-mesh, 12×12×12 k-mesh for the density and further k-points of its own for the field's response): 14 s on 4 vCPUs (Intel Xeon).", "pydefect, finite-size charge corrections, 8 runs: 2 to 3 s each on 4 vCPUs (AMD EPYC), summing to 19 s.", "Its runs, timed or not, include those on the perfect crystal, and the semilocal search for the defect's structures."]}}